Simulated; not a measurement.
{"formula": "Sr2Ag4Sn3Ge", "space_group": "P-4m2", "property": "band gap", "method": {"name": "HSE06, without phonons or spin–orbit coupling", "program": "dft", "known_error": "In our tests HSE06 closed several narrow gaps, of up to 0.3 eV, and an optical one of 0.75 eV. A zero can also be false where the real crystal has a lower symmetry."}, "structure": {"cell": {"a": 4.632, "c": 11.511}, "sites": [["Sr", "2g", 0, 0.5, 0.251], ["Ag", "1a", 0, 0, 0], ["Ag", "1b", 0.5, 0.5, 0], ["Ag", "2g", 0, 0.5, 0.6309], ["Sn", "1c", 0.5, 0.5, 0.5], ["Sn", "2g", 0, 0.5, 0.8663], ["Ge", "1d", 0, 0, 0.5]], "relaxed_in": "r²SCAN", "starting_structure": "a calculated one from the Alexandria database"}, "values": {"band_gap_eV": 0.0, "band_gap_with_spin_orbit_eV": null}, "ground_state": {"method": "r²SCAN", "program": "dft", "energy_above_hull_meV_per_atom": 55, "band_gap_eV": 0.0, "band_gap_with_spin_orbit_eV": 0.0, "magnetic_order": "none"}, "notes_on_the_results": {"notes": ["HSE06 with spin–orbit coupling wasn't run, since so plain a metal would have no gap with it either."]}, "run_times": {"this_property": ["HSE06 single point with band energies (10 atoms, 64 k-points, bands at 7 k-points): 33 s on 16 vCPUs (AMD EPYC)."]}}